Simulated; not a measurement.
{"formula": "C10H10N2O8S2Zn", "space_group": "P-1", "property": "effective masses", "method": {"name": "r²SCAN+rVV10 without spin–orbit coupling or phonons, as the bare bands' conductivity masses, averaged over each edge's carriers at 300 K", "program": "The DFT code and BoltzTraP2 26.3.1"}, "notes": ["A carrier's mass is the harmonic mean over directions.", "The distance to the next band is the least at one k-point, among the states within 0.1 eV of the edge.", "A density-of-states mass gives the effective density of states at 300 K, and can lie under the conductivity mass where a band isn't parabolic.", "Coordinates of k are in the reciprocal axes of the conventional cell.", "The remaining notes are on the crystal's structure and ground state.", "The gap in r²SCAN+rVV10 is typically 20 to 30% too narrow, by our tests."], "caution": "Some of these results are doubtful; see the notes after them.", "structure": {"cell": {"a": 8.343, "b": 8.726, "c": 10.064, "alpha": 77.25, "beta": 67.26, "gamma": 87.24}, "sites": [["N", "2i", 0.0019, 0.2057, 0.1809], ["N", "2i", 0.2693, 0.4369, 0.2064], ["H", "2i", 0.0471, 0.6809, 0.8219], ["H", "2i", 0.0505, 0.1336, 0.5789], ["H", "2i", 0.1214, 0.6859, 0.4274], ["H", "2i", 0.1445, 0.8595, 0.5952], ["H", "2i", 0.1411, 0.2606, 0.9561], ["H", "2i", 0.2124, 0.4116, 0.4291], ["H", "2i", 0.2531, 0.752, 0.958], ["H", "2i", 0.2554, 0.9913, 0.9515], ["H", "2i", 0.3157, 0.3227, 0.208], ["H", "2i", 0.3366, 0.4753, 0.9801], ["Zn", "2i", 0.4831, 0.2405, 0.5397], ["C", "2i", -0.003, 0.0504, 0.6836], ["C", "2i", 0.0523, 0.899, 0.6897], ["C", "2i", 0.1088, 0.1678, 0.0547], ["C", "2i", 0.1155, 0.9052, 0.188], ["C", "2i", 0.1606, 0.6438, 0.3267], ["C", "2i", 0.1687, 0.018, 0.0551], ["C", "2i", 0.1722, 0.7424, 0.1931], ["C", "2i", 0.211, 0.4912, 0.3305], ["C", "2i", 0.2377, 0.6819, 0.0656], ["C", "2i", 0.2852, 0.5278, 0.0757], ["O", "2i", 0.1211, 0.5033, 0.8223], ["O", "2i", 0.2757, 0.3359, 0.6584], ["O", "2i", 0.3105, 0.6195, 0.5719], ["O", "2i", 0.3559, 0.9059, 0.7371], ["O", "2i", 0.3654, 0.1608, 0.4335], ["O", "2i", 0.3973, 0.1502, 0.1879], ["O", "2i", 0.3959, 0.9099, 0.3612], ["O", "2i", 0.4356, 0.4868, 0.7467], ["S", "2i", 0.2885, 0.4873, 0.703], ["S", "2i", 0.456, 0.0806, 0.3072]], "relaxed_in": "r²SCAN+rVV10", "starting_structure": "a measured one from the Crystallography Open Database"}, "values": {"electron_mass_mₑ": 8.2, "electron_masses_by_direction_mₑ": {"at 2° from b": 3.3, "at 11° from c": 28, "normal to the bc plane": 36}, "electron_density_of_states_mass_mₑ": 9.1, "effective_density_of_conduction_states_at_300_K_per_cm3": 6.9e+20, "conduction_bottom_at": "zone-boundary point k = (0.5, −0.5, 0)", "distance_to_the_next_conduction_band_eV": 0.0, "hole_mass_mₑ": 28, "hole_masses_by_direction_mₑ": {"at 13° from b": 17, "at 13° from a": 37, "at 18° from the normal to the ab plane": 42}, "hole_density_of_states_mass_mₑ": 15, "effective_density_of_valence_states_at_300_K_per_cm3": 1.4e+21, "valence_top_at": "near k = (0.52, 0.37, 0.16)", "distance_to_the_next_valence_band_eV": 0.0}, "ground_state": {"method": "r²SCAN+rVV10", "program": "dft", "energy_above_hull_meV_per_atom": 193, "magnetic_order": "none"}, "notes_on_the_results": {"notes": ["The valence band comes within 0.02 eV of its top at the zone-boundary point k = (0.5, −0.5, 0) too."], "on_the_method": {"known_error": "We have no test on bands as narrow as its electrons' and holes', whose masses depend strongly on the functional, and whose real carriers often hop as small polarons."}}, "run_times": {"this_property": ["r²SCAN+rVV10 single point with band energies, 6 runs (66 atoms, 18 k-points): from 12 s (bands at 2 k-points) to 71 s (bands at 268 k-points) on 16 vCPUs (AMD EPYC), summing to 4.4 min.", "BoltzTraP2, band interpolation and Boltzmann transport (66 atoms, 13 bands, 559 irreducible k-points): 5 s on 4 vCPUs (AMD EPYC).", "Together these used 71 vCPU-minutes."]}}